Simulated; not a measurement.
{"formula": "Be3Mn4Si3O12Te", "space_group": "P-43n", "property": "orbital make-up of the electronic states", "method": {"name": "r²SCAN+U (U = 1.7 eV on Mn), with Löwdin's projections of the states", "program": "our DFT code", "known_error": "In our tests on eleven compounds of Cr to Ni, VASP's U, which acts on other orbitals than our DFT code's, gave the d states 1 to 9 points more of the valence edge, in one made the lowest empty state another band's, and moved the d states' centre up by up to 0.4 eV and the anion's p down by up to 0.6 in the five where those were compared, while another choice of orbitals often changes a share by 10 to 60% of itself."}, "notes": ["Our DFT code projects the states on free atoms' orbitals, made orthogonal by Löwdin's method, and our own script averages over energy, so counts and shares are approximate.", "A shell's centre is the mean energy of the middle 80% of its filled states, over all its element's atoms, and its marks are the means around their 10% and 90% points. Its count includes its share of the bonds, so a formally empty shell has one too.", "What a shell has below the lowest energy that is counted, as in the 2s bands of N, O and F, is left out, so its count can be short.", "Energies are from the valence-band top, and states are counted down to −12 eV, or −17 for Te 5s. A shell may have gaps between its marks, so its centre is a mean and needn't be a level. Weight in a distant band can pull a mark far out, and the centre too.", "The U lowers the filled states of the shell that it acts on and raises the empty ones, so these figures depend on its size.", "The shares of the highest filled and the lowest empty state are means over any states that are degenerate with them. Those within 0.3 eV can differ, since a flatter band nearby can outweigh that state.", "These states are calculated without spin–orbit coupling, which would split Te 5p.", "The remaining notes are on the crystal's structure and ground state.", "In our tests on oxides, the gap in r²SCAN with a U missed measured ones by 0.5 eV on average, and was about as often too wide as too narrow.", "With spin–orbit coupling a gap in r²SCAN+U is usually too narrow, so it needn't be nearer the real one than the gap without.", "r²SCAN+U can choose the wrong magnetic order, or give one to a crystal that really has none."], "caution": "Some of these results are doubtful; see the notes after them.", "structure": {"cell": {"a": 8.435}, "sites": [["Be", "6c", 0.25, 0.5, 0], ["Mn", "8e", 0.188, 0.188, 0.188], ["Si", "6d", 0.25, 0, 0.5], ["O", "24i", 0.0737, 0.356, 0.6443], ["Te", "2a", 0, 0, 0]], "relaxed_in": "r²SCAN+U (U = 1.7 eV on Mn)", "starting_structure": "a calculated one from the Materials Project"}, "values": {"filled_shells": {"Mn 3d": {"electrons_per_atom": 5.2, "centre_eV": -2.45, "lower_mark_eV": -4.6, "upper_mark_eV": -0.8}, "Si 3p": {"electrons_per_atom": 0.9, "centre_eV": -5.43, "lower_mark_eV": -6.6, "upper_mark_eV": -2.9}, "O 2p": {"electrons_per_atom": 5.2, "centre_eV": -3.97, "lower_mark_eV": -6.8, "upper_mark_eV": -1.6}, "Te 5s": {"electrons_per_atom": 1.8, "centre_eV": -9.69, "lower_mark_eV": -9.7, "upper_mark_eV": -8.9}, "Te 5p": {"electrons_per_atom": 5.1, "centre_eV": -0.99, "lower_mark_eV": -3.0, "upper_mark_eV": 0.0}}, "shares_within_0.3_eV_of_the_valence_band_top_percent": {"Te 5p": 51, "Mn 3d": 27, "O 2p": 17, "the rest": 5}, "shares_within_0.3_eV_of_the_conduction_band_bottom_percent": {"Te 5s": 6, "O 2p": 3, "Mn 3d": 2, "Te 5p": 1, "Si 3p": 1, "the rest": 87}, "shares_of_the_highest_filled_state_percent": {"Te 5p": 52, "Mn 3d": 25, "O 2p": 19, "the rest": 4}, "shares_of_the_lowest_empty_state_percent": {"Te 5s": 7, "O 2p": 2, "Mn 3d": 1, "the rest": 91}}, "ground_state": {"method": "r²SCAN+U", "program": "our DFT code", "energy_above_hull_meV_per_atom": 0, "magnetic_order": "antiferromagnetic"}, "notes_on_the_results": {"notes": ["The rest of the states lies in shells that aren't named, such as most elements' outer s, or in no orbital, as between the atoms. At the conduction-band bottom it is so large that the named shells are a poor description. Most metals' empty p shells aren't projected on, so their neighbours' counts and shares take in part of that weight.", "The remaining notes are on the crystal's structure and ground state.", "The ground state's band edges weren't searched for again with spin–orbit coupling, so its gap with that may be too wide."]}, "run_times": {"this_property": ["Our DFT code, r²SCAN+U single point with density of states (46 atoms, 3×3×3 k-mesh, 7×7×7 k-mesh for the density of states, spin-polarised): 6.4 min on 16 vCPUs (AMD EPYC)."]}}